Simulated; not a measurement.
{"formula": "Y2Cr2O7", "space_group": "I4_1/a", "property": "magnetic ordering temperature, exchange couplings and magnons", "method": {"name": "r²SCAN+U (U = 1 eV on Cr) fit to collinear orders' energies, with a classical Monte Carlo", "program": "The DFT code and UppASD 6.0.2", "known_error": "On oxides and fluorides with a U it was mostly too low, and came within a quarter of the measured ordering temperature for 7 of 9 in our first test but only 1 of 11 in a second, where it gave 0.1 to 2 times the measured one, and it was far too high for a ferromagnetic iodide."}, "notes": ["The couplings are from the energies of collinear orders, with the relaxed crystal held. 18 runs were made, in cells of up to 44 atoms. The k-meshes have 32 to 64 points.", "The magnons are from linear spin-wave theory without anisotropy.", "The Curie–Weiss temperature is much rougher than an ordering temperature, and can have the wrong sign where couplings compete.", "A coupling's neighbours are the number of such pairs that an atom of its first site has, on average.", "With the same couplings, quantum spins S would have mean-field and Curie–Weiss temperatures (S + 1)/S times as large as these classical ones.", "With a U the couplings and magnons may still be too strong. Classical spins order too low, which can hide that in the temperature.", "The remaining notes are on the crystal's structure and ground state.", "r²SCAN+U can choose the wrong magnetic order, or give one to a crystal that really has none."], "caution": "The crystal's structure or ground state is in some doubt; see the notes after the results.", "values": {"curie_temperature_K": 189, "mean_field_temperature_K": 268, "curie_weiss_temperature_K": 268, "model_keeps_the_order": true, "magnon_bandwidth_meV": 96, "spin_wave_stiffness_meV_Å2": 171, "exchange_stiffness_pJ_per_m": 2.2, "mean_spins_with_what_they_induce_μB": {"Cr": 2.0}, "chief_couplings": [{"pair": "Cr–Cr", "distance_Å": 3.52, "neighbours": 6, "J_meV": 10.5}, {"pair": "Cr–Cr", "distance_Å": 6.09, "neighbours": 12, "J_meV": {"from": 0.1, "to": 0.6}}, {"pair": "Cr–Cr", "distance_Å": 7.03, "neighbours": 6, "J_meV": {"from": 0.2, "to": 0.5}}]}, "structure": {"origin_choice": 2, "cell": {"a": 7.036, "c": 9.936}, "sites": [["Y", "8c", 0, 0, 0], ["Cr", "8d", 0, 0, 0.5], ["O", "4a", 0, 0.25, 0.125], ["O", "8e", 0, 0.25, 0.422], ["O", "16f", 0.2021, 0.0471, 0.6306]], "relaxed_in": "r²SCAN+U (U = 1 eV on Cr)", "starting_structure": "a calculated one from the Materials Project"}, "ground_state": {"method": "r²SCAN+U", "program": "dft", "energy_above_hull_meV_per_atom": 38, "magnetic_order": "ferromagnetic"}, "notes_on_the_results": {"notes": ["They are fitted to E = −Σ J e·e over pairs of unit vectors, so a positive J favours parallel spins. There are 11 couplings, out to 7.0 Å, which take in those of longer bonds. Of the couplings, 3 are too small to tell from none, and taken as none. The fit misses the energies by 0.08 meV per spin, where those energies span 48 meV per spin.", "All of one atom's couplings add up to: Cr +69.2 meV.", "In the model this order is stable against every small turn, so no spiral, canting or other order lies lower.", "The remaining notes are on the crystal's structure and ground state.", "The crystal's relaxation began in space group P-1 with 22 atoms in the primitive cell, and ended within 0.03 Å of the higher symmetry of space group I4_1/a.", "Learned potentials relaxed some other structures of this formula and put them higher, and DFT didn't calculate them, so one may still be lower.", "In our tests on oxides of tetravalent or pentavalent Cr, so narrow a gap in r²SCAN with a U was typically a quarter of HSE06's. So it may be several times too narrow, though the only one that we could set against measurement was too wide."]}, "run_times": {"this_property": ["r²SCAN+U single point, 18 runs (spin-polarised): from 17 s (22 atoms, 4×4×4 k-mesh) to 1.8 min (44 atoms, 32 k-points) on 16 vCPUs (AMD EPYC), summing to 17 min.", "UppASD, classical Heisenberg Monte Carlo temperature scan with the model's ground state and spin waves (4 spins and 48 couplings per cell, supercells of some thousands of spins): 26 s on 16 vCPUs (AMD EPYC).", "Together these used 4.6 vCPU-hours."]}}